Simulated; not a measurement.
{"step": "chain-C6* → CCCC* + C2*", "abbreviations": {"chain-C6": "a chain of bare carbon atoms, C6"}, "face": "Mo₃Si(110)", "about": "Part of a survey of atoms and small clusters of C, B, Si and P, some with N or O, which a precursor or co-reactant might leave in the thermal atomic layer deposition of Mo3Si on itself. The slab was cut from the crystal at rev-vdW-DF2's lattice (a = 4.891 Å), and is 6.7 Å thick, with its lowest 44% of atoms held and Si outermost. In rev-vdW-DF2 it had the lowest surface energy of 15 endings of 5 low-index faces that aren't polar, each in its smallest cell, at chemical potentials midway between those of the film's equilibria with its two neighbouring solids. In rev-vdW-DF2's tests of this slab with Cl, CO and an adatom, a finer k-mesh than the energies' moved an energy of adsorption by up to 0.008 eV (0.5%), a wider cell (where the site was the same) by 0.005 eV (0.3%), and more held layers by 0.05 eV (3.1%), where the percentages are of those energies' mean size.", "method": "Plane-wave PAW DFT in our DFT code. rev-vdW-DF2 made the structures and vibrations, from starts that learned potentials proposed, and r²SCAN+rVV10, optB88-vdW and RPBE are single points on those structures. optB88-vdW is close kin to rev-vdW-DF2, so their agreement shows little, and RPBE has no dispersion, so it binds large fragments too weakly. A star marks what is adsorbed. Each fragment is alone in its cell on a clean face, where a film that grows is crowded and rough. Energies are electronic, with no zero-point energy unless they say so. The slab is Mo48Si24, with its lowest 32 atoms held, in a cell of 1.35 nm² by 22.5 Å, with a dipole correction. Its k-mesh is 2×2 shifted for structures and 3×3 shifted for energies, which are extrapolated from a Gaussian smearing of 0.2 eV. Each energy had a search for lower electronic states. rev-vdW-DF2's also tested for a magnet, and the other methods have spin only where it found one. Wavenumbers are with the slab held still, so by the reduced mass the stretch of a bond to one of its atoms is too low, by up to about half where that atom is much the lighter. Reactants and products are each at their lowest found, and apart, from runs that aren't among those timed here. Atoms count as bonded within 1.22 times the sum of their covalent radii plus 0.1 Å, and hollows of different stacking aren't told apart.", "search": "The learned potential PET-MAD began 18 scans and 40 guesses with the bonds half made, and refined the lowest, which it also tried at 24 other places. Another learned potential climbed from 32 copies of the lowest tops. DFT tried 3 of the lowest paths, and a lower one may exist. Moves between sites and conformers are taken to be faster than the step. One calculator jumped between all these structures, which is the likely cause of any warning on its trajectory's energy.", "known_errors": ["Against 15 barriers of small molecules on Ru, Rh, Ir and NiAl, derived from measurements (three are those of functionals that match molecular beams, one of them RPBE), the mean absolute error was 0.41 eV (46% of the mean size) in rev-vdW-DF2, 0.50 (55%) in r²SCAN+rVV10, 0.35 (39%) in optB88-vdW and 0.16 (18%) in RPBE. On average rev-vdW-DF2 put the 7 from the gas 0.56 eV (77%) too low, the 5 splittings on the surface 0.29 eV (31%) too low and the 3 recombinations 0.28 eV (22%) too high. In rev-vdW-DF2, 29 differences between them of over 0.2 eV (0.87 on average) were 58% off, and 86% had the right sign. So rev-vdW-DF2 missed our pass mark (0.2 eV and 25%, with differences under 50% off and 85% right in sign). RPBE met it. Trends between faces are barely tested. No measured case had a halogen, a precursor or a large ligand, or was on Mo or a silicide.", "No measured case had B, Si, P, a bare cluster or a C–C scission, and the error in an energy of formation grows with each atom.", "A random 162 steps were searched again on PET-MAD alone, about three times as hard and from another seed. In rev-vdW-DF2 its top was over 0.1 eV lower (about 14% of a typical barrier) in 24, and that much higher in 11. Only 10 of the lower ones were converged saddles that lead to the products, and those were at most 0.5 eV lower.", "As a test of the program alone, VASP made r²SCAN+rVV10 single points on the same structures for 1099 steps of smaller fragments without spin. Its barriers differed from our DFT code's by a mean 0.004 eV (0.6% of their mean size), and by at most 0.03."], "outcome": "The top is a saddle that was converged on DFT's forces, with a negative curvature along its mode. DFT relaxations from its two sides gave the structures before and after it. Those could stop at 0.05 eV/Å, so either may be a shelf and no true minimum.", "top_above_the_reactants_eV": {"rev-vdW-DF2": 1.14, "r²SCAN+rVV10": 1.17, "optB88-vdW": 1.06, "RPBE": 1.03, "range": "0.14 eV, 13% of their mean size (0.11 eV without RPBE)"}, "reaction_energy_eV": {"rev-vdW-DF2": 0.09, "r²SCAN+rVV10": 0.02, "optB88-vdW": 0.08, "RPBE": 0.08, "range": "0.07 eV, of values near zero (0.07 eV without RPBE)", "signs": "too near zero to tell"}, "rates": {"about": "By transition-state theory, at kT/h over the highest in free energy of the top and the two sides, with no tunnelling, diffusion or count of equivalent paths. Where two fragments meet, a constant is per site, and is to be multiplied by both coverages. The adsorbate's atoms vibrate harmonically on a rigid slab, with imaginary modes and those under 50 cm⁻¹ raised to that, which understates the entropy of what is loosely bound.", "°C": [200, 300, 400], "forward": {"rev-vdW-DF2_zero_point_change_to_the_top_eV": -0.07, "rev-vdW-DF2_prefactor_over_the_top_at_300_°C_per_s": "1.7e+13", "log10_rate_constant_per_s": {"rev-vdW-DF2": [1.8, 3.9, 5.3], "r²SCAN+rVV10": [1.4, 3.5, 5.1], "optB88-vdW": [2.6, 4.6, 5.9], "RPBE": [2.9, 4.8, 6.1], "range": [1.5, 1.3, 1.0], "range_without_RPBE": [1.2, 1.1, 0.8]}}, "backward": {"rev-vdW-DF2_zero_point_change_to_the_top_eV": -0.02, "rev-vdW-DF2_prefactor_over_the_top_at_300_°C_per_s": "6.2e+12", "log10_rate_constant_per_s": {"rev-vdW-DF2": [1.9, 3.8, 5.2], "r²SCAN+rVV10": [0.8, 2.9, 4.4], "optB88-vdW": [2.6, 4.4, 5.7], "RPBE": [2.9, 4.7, 5.9], "range": [2.1, 1.8, 1.5], "range_without_RPBE": [1.8, 1.5, 1.3]}}}, "in_rev-vdW-DF2": {"apart": {"chain-C6*": "C to 2 Mo and 1 Si (×3); C to 1 Mo and 1 Si (×2); C to 3 Mo", "C2*": "C to 2 Mo and 1 Si (×2)", "CCCC*": "C to 3 Mo; C to 1 Mo and 1 Si; C to 2 Mo and 1 Si (×2)"}, "along_the_path": {"before": {"eV_against_the_top_on_the_structures_mesh": -0.71, "parting_C4–C5_Å": 1.49, "bonded": "C to 2 Mo and 1 Si (×4); C to 1 Mo; C to 3 Mo"}, "top": {"eV_against_the_top_on_the_structures_mesh": 0.0, "parting_C4–C5_Å": 2.14, "bonded": "C to 2 Mo and 1 Si (×3); C to 1 Mo; C to 1 Mo and 1 Si; C to 3 Mo and 1 Si"}, "after": {"eV_against_the_top_on_the_structures_mesh": -0.59, "parting_C4–C5_Å": 2.79, "bonded": "C to 2 Mo and 1 Si (×3); C to 1 Mo and 1 Si (×2); C to 1 Mo"}}, "at_the_top": {"bonds_to_the_slab_Å": {"C1–Si(s)": [1.83], "C1–Mo(s)": [2.21, 2.23], "C2–Si(s)": [1.92], "C2–Mo(s)": [2.52, 2.62], "C3–Mo(s)": [2.13], "C4–Si(s)": [1.84], "C4–Mo(s)": [2.29], "C5–Mo(s)": [2.17, 2.26, 2.29], "C5–Si(s)": [2.43], "C6–Si(s)": [1.82], "C6–Mo(s)": [2.2, 2.32]}, "own_bonds_Å": {"C1–C2": 1.45, "C2–C3": 1.43, "C3–C4": 1.32, "C5–C6": 1.35}, "bader_charge_e": -4.68, "bader_charges_e": {"C1": -1.21, "C2": -0.63, "C3": -0.29, "C4": -0.83, "C5": -0.61, "C6": -1.1}, "work_function_eV": {"clean": 4.7, "with_it": 4.88}, "d_band_centre_of_the_bonded_atoms_when_clean_eV": -0.34, "largest_move_of_a_slab_atom_Å": 0.31, "wavenumbers_cm-1": "259i 263 326 349 355 374 388 399 445 509 522 543 551 648 975 1121 1382 1580", "structure_Å": "C1 0.00 0.00 0.52; C2 -0.84 -1.12 0.90; C3 -2.20 -0.94 1.29; C4 -3.28 -0.19 1.10; C5 -3.25 1.76 0.22; C6 -3.83 2.93 0.58; Mo(s) -0.58 -0.59 -1.55; Mo(s) 1.84 0.61 -0.54; Si(s) -0.45 1.74 0.14; Mo(s) -2.94 -1.78 -0.53; Si(s) -0.51 -2.85 0.15; Si(s) -4.85 -0.06 0.16; Mo(s) -2.57 0.82 -1.62; Mo(s) -4.63 2.25 -1.50; Mo(s) -2.07 3.54 -0.60; Si(s) -4.58 4.53 0.13"}}, "run_times": ["a search for a fragment's poses with the learned potential PET-MAD (78 atoms): 517 s on 16 vCPUs (AMD EPYC).", "a search for a step's saddles with the learned potential PET-MAD (78 atoms): 275 s on 16 vCPUs (AMD EPYC).", "rev-vdW-DF2 search for a saddle and its ends in our DFT code, with the learned potential PET-MAD choosing the steps (78 atoms): 751 s on 16 vCPUs (AMD EPYC).", "rev-vdW-DF2 relaxation of a slab in our DFT code (72 atoms): 31 s on 16 vCPUs (AMD EPYC).", "rev-vdW-DF2 single point on a slab in our DFT code, with a search for lower electronic states, 3 runs (72 to 78 atoms): 19 to 320 s each on 16 vCPUs (AMD EPYC).", "r²SCAN+rVV10 single point on a slab in our DFT code, with a search for lower electronic states, 2 runs (72 to 78 atoms): 95 to 177 s each on 16 vCPUs (AMD EPYC).", "optB88-vdW single point on a slab in our DFT code, with a search for lower electronic states, 2 runs (72 to 78 atoms): 30 to 145 s each on 16 vCPUs (AMD EPYC, Intel Xeon).", "RPBE single point on a slab in our DFT code, with a search for lower electronic states, 2 runs (72 to 78 atoms): 39 to 55 s each on 16 vCPUs (AMD EPYC, Intel Xeon).", "searches for saddles and their ends with a learned potential, and not DFT (78 atoms): 21 s on one shared H100.", "rev-vdW-DF2 force constants of an adsorbate by finite differences in our DFT code (78 atoms): 1,580 s on 16 vCPUs (Intel Xeon)."]}